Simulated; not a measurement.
{"formula": "CuCrO4", "space_group": "C2/c", "property": "dielectric response", "method": {"name": "r²SCAN finite displacements for the vibrations and the Born charges, by forces and Berry phases, and HSE06 perturbation theory for the electronic permittivity, at 0 K, in its magnetic order", "program": "dft", "known_error": "In our tests of this method on magnetic insulators in which HSE06 gave a value, most of them with a U, the electronic permittivity was typically 5% from the measured one (12 crystals, whose mean errors reached 10%), and the static one typically 7% (15, many measured at room temperature, whose mean errors reached 21%)."}, "notes": ["Perturbation theory here doesn't take r²SCAN with spin, so the electronic permittivity is HSE06's, on the same structure.", "The indices and the reflectance, at normal incidence, hold well below the gap and above the vibrations, and the polarisability is by Clausius and Mossotti's relation. A single permittivity is a mean over directions, and the single index and the reflectance follow from the mean electronic permittivity. The principal indices are listed lowest first, and the birefringence is their spread.", "Tensors have x along a and y in the plane of a and b, and a Born tensor is that of the atom at its site's listed position, with a row for each direction of the field. An element's sites are numbered in the structure's order.", "The listed frequencies are harmonic, at Γ and transverse, with each degenerate set given once. Stability away from Γ wasn't calculated.", "The remaining notes are on the crystal's structure and ground state.", "r²SCAN can choose the wrong magnetic order, or give one to a crystal that really has none."], "caution": "Some of these results are doubtful; see the notes after them.", "values": {"static_permittivity": 5.81, "electronic_permittivity": 3.87, "ionic_permittivity": 1.94, "refractive_index": 1.97, "principal_refractive_indices": [1.762, 2.051, 2.071], "birefringence": 0.309, "reflectance_below_the_gap": 0.106, "electronic_polarisability_Å3_per_formula_unit": 10.2, "static_permittivity_tensor": [[6.4, 0, -0.11], [0, 4.49, 0], [-0.11, 0, 6.53]], "electronic_permittivity_tensor": [[4.23, 0, -0.04], [0, 3.1, 0], [-0.04, 0, 4.27]], "born_charges_e": [{"site": "Cu", "mean": 2.09, "tensor": [[2.57, 0.52, 0.31], [0.99, 1.11, 0.34], [-0.41, 0.11, 2.58]]}, {"site": "Cr", "mean": 3.96, "tensor": [[4.07, 0, -0.93], [0, 3.63, 0], [0.92, 0, 4.17]]}, {"site": "O1", "mean": -1.52, "tensor": [[-1.2, -0.93, 1.31], [-0.61, -1.16, 1.09], [1.03, 1.26, -2.21]]}, {"site": "O2", "mean": -1.5, "tensor": [[-2.12, -1.32, -1.0], [-1.18, -1.21, -0.59], [-1.29, -0.99, -1.17]]}], "infrared_active_frequencies_cm-1": [108, 135, 165, 166, 211, 224, 293, 313, 324, 368, 420, 457, 468, 509, 874, 880, 888, 907], "permittivity_that_each_adds": [0.04, 0.02, 0.05, 0.14, 0.12, 0.13, 0.01, 0.13, 0.12, 0.0, 0.0, 0.05, 0.04, 0.0, 0.25, 0.42, 0.41, 0.0], "other_optical_frequencies_cm-1": [64, 96, 176, 223, 228, 250, 368, 395, 406, 439, 441, 857, 879, 908, 978], "highest_polar_longitudinal_frequency_cm-1": 1013}, "structure": {"cell": {"a": 8.544, "b": 4.722, "c": 8.626, "beta": 90.81}, "sites": [["Cu", "4c", 0.25, 0.25, 0], ["Cr", "4e", 0, 0.0272, 0.25], ["O", "8f", 0.0586, 0.2286, 0.1063], ["O", "8f", 0.1454, 0.174, 0.8109]], "relaxed_in": "r²SCAN", "starting_structure": "a calculated one from the Open Quantum Materials Database"}, "ground_state": {"method": "r²SCAN", "program": "dft", "energy_above_hull_meV_per_atom": 51, "magnetic_order": "antiferromagnetic"}, "notes_on_the_results": {"notes": ["Of the 1.94 that the ions add to the mean permittivity, 0.42 comes from the vibration at 880 cm⁻¹ (kinetic energy 68% O and 32% Cr), 0.41 from that at 888 cm⁻¹ (69% O and 31% Cr) and 0.25 from that at 874 cm⁻¹ (70% O and 30% Cr). The lowest vibration that adds 0.1 or more is at 166 cm⁻¹ (85% O and 11% Cu), and adds 0.14. The polar vibrations' mean frequency, weighted by what each adds and taken over inverse squares, is 335 cm⁻¹. That leaves out those under 165 cm⁻¹, which together add only 0.06.", "The lowest optical vibration's kinetic energy is 57% O and 43% Cr, and the highest one's 72% O and 28% Cr.", "Where the gap without exact exchange is narrow or closed, as it is here, HSE06's electronic permittivity can be far off.", "The structure's symmetry forbids piezoelectricity.", "For comparison, the crystal was relaxed again and calculated wholly in PBEsol, with a U of 2.8 eV on Cr and 7 eV on Cu. Its volume there is 10.0% larger. Its gap on the k-mesh is then 1.30 eV. That gives a mean electronic permittivity of 4.31 and a static one of 6.31, with the lowest vibration at 65 cm⁻¹. That relaxation, and any run in PBEsol with phonons or Berry phases, count in this record's times, but not in its values.", "The remaining notes are on the crystal's structure and ground state.", "The crystal's relaxation moved far from the starting structure.", "The crystal lies 51 meV per atom above another structure of this formula, one from our own calculations in space group C2/c too but with its atoms arranged differently.", "Another structure of this formula, one from the Materials Project in space group Cmcm, lies 39 meV per atom below the crystal.", "Without a U, the gap in r²SCAN of a compound with moments on an open d shell can be several times too narrow."]}, "run_times": {"this_property": ["r²SCAN finite-difference Γ-point phonons with their ground state (24 atoms, 72 k-points, spin-polarised): 21 min on 16 vCPUs (Intel Xeon).", "r²SCAN single point with Berry-phase polarisation, 19 runs (24 atoms, 200 k-points, spin-polarised): 41 s to 5.6 min each on 16 vCPUs (Intel Xeon), summing to 51 min.", "HSE06 single point (24 atoms, 24 k-points, spin-polarised): 2.2 min on 16 vCPUs (Intel Xeon).", "HSE06 DFPT permittivity and Born charges with their ground state (24 atoms, 24 k-points, further k-points of its own for the field's response, spin-polarised): 12 min on 32 vCPUs (Intel Xeon).", "PBEsol+U single point, 4 runs (24 atoms, spin-polarised): from 19 s (18 k-points, light settings) to 28 s (24 k-points) on 4 vCPUs (Intel Xeon), summing to 89 s.", "PBEsol+U single point (24 atoms, 120 k-points, spin-polarised): 27 s on 16 vCPUs (Intel Xeon).", "PBEsol+U search for the lowest filling of the orbitals, 2 runs (24 atoms, 12 k-points, spin-polarised, light settings): 18 to 49 s each on 4 vCPUs (Intel Xeon).", "PBEsol+U relaxation, 2 runs (24 atoms, 24 k-points, spin-polarised): 18 s (2 steps) and 38 s (11 steps) on 16 vCPUs (Intel Xeon).", "PBEsol+U single point with band energies, 2 runs (24 atoms, 120 k-points, spin-polarised): 35 s (bands at 20 k-points) and 56 s (bands at 69 k-points) on 16 vCPUs.", "PBEsol+U DFPT Γ-point phonons, permittivity and Born charges with their ground state (24 atoms, 60 k-points, further k-points of its own for the field's response, spin-polarised): 5.0 min on 16 vCPUs (Intel Xeon).", "Together these used 28 vCPU-hours."]}}